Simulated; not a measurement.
{"formula": "KSrPS4", "space_group": "Pnma", "property": "refractive index and optical absorption", "method": {"name": "r²SCAN+rVV10 by independent particles, moved to HSE06's gap, without excitons, local fields, phonons or spin–orbit coupling", "program": "dft", "known_error": "In our tests on 54 crystals with direct gaps over 1.2 eV, it missed the refractive index measured below the gap by 3% on average, while Abbe numbers were about a quarter too high, and absorption near the edge was often only half the measured."}, "notes": ["The onsets share the error of HSE06's gap. In our tests on 150 semiconductors to which it gave 1 to 4 eV, HSE06 missed the measured gap by 0.3 eV on average, and was up to about 1 eV too narrow in ionic ones.", "Coordinates of k are in the reciprocal axes of the conventional cell.", "The remaining notes are on the crystal's structure and ground state.", "The gap in r²SCAN+rVV10 is typically 20 to 30% too narrow, by our tests."], "values": {"refractive_index_at_long_wavelengths": 2.04, "electronic_permittivity": 4.16, "refractive_index_at_589_nm": 2.1, "refractive_index_at_589_nm_by_polarisation": {"along a": 2.09, "along b": 2.1, "along c": 2.11}, "birefringence_at_long_wavelengths": 0.012, "birefringence_at_589_nm": 0.015, "abbe_number": 23, "onset_of_direct_absorption_at_1_per_μm_eV": 4.16, "onset_above_band_gap_eV": 0.43, "onset_of_direct_absorption_at_10_per_μm_eV": 4.61, "direct_absorption_at_589_nm_per_μm": 0, "efficiency_of_an_ideal_solar_cell_0.5_μm_thick_by_direct_absorption_percent": 0.1}, "structure": {"cell": {"a": 16.677, "b": 6.62, "c": 6.549}, "sites": [["K", "4c", 0.2117, 0.25, 0.0235], ["Sr", "4c", 0.4768, 0.25, 0.21], ["P", "4c", 0.4014, 0.25, 0.7214], ["S", "4c", 0.0222, 0.25, 0.8435], ["S", "4c", 0.3305, 0.25, 0.4696], ["S", "8d", 0.1224, 0.5028, 0.3981]], "relaxed_in": "r²SCAN+rVV10", "starting_structure": "a measured one from the Crystallography Open Database"}, "ground_state": {"method": "r²SCAN+rVV10", "program": "dft", "energy_above_hull_meV_per_atom": 0, "magnetic_order": "none"}, "notes_on_the_results": {"notes": ["Every transition is moved up by 0.75 eV, which makes the least direct gap 3.75 eV, as in HSE06. That is also its band gap, to within 0.02 eV.", "The transition across r²SCAN+rVV10's least direct gap, at a point near k = (0, 0, 0.45), is weak: its Kane energy 2|p|²/m is 0.05 eV, as a mean over polarisations (0.00 along a, 0.16 along b and 0.00 along c). Several states lie at each end, and the Kane energy is summed over those at one end. The first transition at that point whose mean Kane energy is 1 eV or more lies 1.38 eV higher.", "Direct absorption that is under 1 per μm, but can still matter in a thick piece, begins at the least direct gap of 3.75 eV.", "Some polarisation reaches 1 per μm at 4.03 eV, and at 4.27 eV all of them do, a spread of 0.24 eV. By axis, it is first reached at 4.19 eV along a, 4.03 eV along b and 4.27 eV along c.", "Up to 11 eV, the mean ε₂, smoothed, has peaks of 6.9 at 7.7 eV and 6.9 at 8.8 eV."]}, "run_times": {"this_property": ["HSE06 single point with band energies (28 atoms, 18 k-points, bands at 8 k-points): 43 s on 32 vCPUs (AMD EPYC).", "r²SCAN+rVV10 single point with independent-particle optics, 2 runs (28 atoms, 36 k-points): 25 s (1 k-point for the optics, 77 empty bands) and 6.7 min (150 empty bands) on 16 vCPUs (AMD EPYC).", "Together these used 2.3 vCPU-hours."]}}